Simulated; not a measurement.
{"material": "amorphous Ta₀.₉Sr₀.₁O₂.₃₅ on 4H-SiC", "family": "amorphous insulators on GaN and silicon carbide", "design": {"channel": "4H-SiC", "host": "Ta", "guest": "Sr", "share": 0.1, "nitrogen": 0}, "what": "one cell of amorphous Ta₀.₉Sr₀.₁O₂.₃₅", "formula": "Sr3Ta26O68", "method": "Quenched from the melt with the learned potential PET-MAD, which also gave the vibrations, and relaxed with its cell in r²SCAN (our DFT code). The gap with vibrations is from one snapshot, so its difference from the gap at rest is noisy. A gap is at Γ. It passes over one filled level for every 20 anions, and up to as many empty ones that are spread over fewer than ten atoms. The optical permittivity is from r²SCAN in VASP.", "check_against_measurements": {"summary": "Barriers for holes were compared with 18 photoemission values from three groups, mostly of simple oxides on GaN. A change of insulator within one group's values was 0.63 eV off, against 1.03 eV for predicting no change, but among the metal oxides alone it was hardly better than predicting no change. Barriers for electrons failed the same check (1.6 eV off, no better than no change), and oxynitrides, the interface's own dipole and the other properties are unchecked.", "properties": {"barrier for holes": {"bar": "missed, with an error in a change of 0.63 eV, where 0.5 was allowed and predicting no change gives 1.03", "least_change_taken_as_resolved": "0.65 eV"}}, "failed": {"barrier for electrons": "an error in a change of 1.63 eV, against a bar of 0.50 and 1.60 for predicting no change"}}, "known_limit": "Against 12 measured cases on GaN and SiC, ten of this method's conduction edges were within about 0.8 eV, as often high as low. MgO's was about 3 eV too low, and that of an oxide of Al and Ti 1.5 eV too high. So a change in the barrier for electrons between insulators was no better than predicting none.", "caveats": ["By our own rule, a cell is partly crystallised if its cations' strongest Bragg peak is over half a perfect crystal's. Glassy ones have 0.15 to 0.4 of it, and some lie between.", "The hybrid's gaps of these glasses can miss those of real films by about 2 eV either way. Silica's is 9.9 eV against a measured 8.9 (Afanas'ev and Stesmans, 2000), and MgO's barriers on GaN are 2.3 eV for holes and 0.1 for electrons, against a measured 1.2 and 2.8 (Supardan and colleagues, 2019)."], "quench_ps": 14.4, "partly_crystallised": false, "density_g_cm3": 6.527, "optical_permittivity_zz": 3.634, "gap_ev": {"r2scan": 3.973, "hse06": 5.041, "dielectric_dependent_pbe0": 6.043, "dielectric_dependent_pbe0_with_vibrations": 5.881}, "cations": {"Sr": {"anions_around": 6.333, "median_bond_angstrom": 2.631}, "Ta": {"anions_around": 5.308, "median_bond_angstrom": 1.939}}, "largest_force_left_ev_angstrom": 0.039, "structure_from_learned_potential": {"lattice_angstrom": [[11.464, 0.0, 0.0], [0.0, 11.464, 0.0], [0.0, 0.0, 11.464]], "sites_fractional": [["Sr", 0.7161, 0.0466, 0.2156], ["O", 0.1054, 0.5621, 0.9057], ["O", 0.8742, 0.6109, 0.0577], ["O", 0.2057, 0.8838, 0.9261], ["Ta", 0.0897, 0.5543, 0.7408], ["Ta", 0.7527, 0.5205, 0.991], ["Ta", 0.1529, 0.8507, 0.0746], ["Ta", 0.9814, 0.933, 0.4344], ["O", 0.3159, 0.1632, 0.5789], ["O", 0.4906, 0.7427, 0.8633], ["O", 0.9991, 0.8334, 0.5812], ["Ta", 0.0096, 0.1282, 0.1602], ["O", 0.6723, 0.2215, 0.9182], ["O", 0.8448, 0.3156, 0.7708], ["O", 0.9604, 0.0413, 0.2872], ["Ta", 0.1694, 0.0032, 0.8024], ["Ta", 0.2726, 0.7745, 0.5983], ["O", 0.8381, 0.8144, 0.885], ["Ta", 0.7229, 0.4065, 0.7018], ["O", 0.9848, 0.8309, 0.0929], ["O", 0.2457, 0.1185, 0.897], ["O", 0.4526, 0.4426, 0.2553], ["O", 0.5236, 0.2263, 0.5148], ["O", 0.0977, 0.3872, 0.7453], ["O", 0.2293, 0.6353, 0.7086], ["Ta", 0.2185, 0.5325, 0.0277], ["O", 0.8226, 0.0814, 0.8509], ["O", 0.0138, 0.7842, 0.3613], ["Ta", 0.6515, 0.0936, 0.8208], ["Ta", 0.6615, 0.2585, 0.4467], ["Sr", 0.4362, 0.5613, 0.7724], ["O", 0.9636, 0.6677, 0.7553], ["O", 0.6945, 0.5597, 0.2696], ["O", 0.4104, 0.4153, 0.5776], ["Ta", 0.7018, 0.5876, 0.4416], ["Ta", 0.6084, 0.4264, 0.2294], ["O", 0.429, 0.7262, 0.6216], ["Ta", 0.4295, 0.2566, 0.6638], ["O", 0.6063, 0.4286, 0.4195], ["O", 0.7023, 0.102, 0.66], ["Ta", 0.175, 0.2668, 0.8519], ["O", 0.8631, 0.1577, 0.0883], ["O", 0.5118, 0.0615, 0.1649], ["O", 0.8147, 0.9052, 0.412], ["O", 0.7109, 0.1058, 0.4201], ["O", 0.7729, 0.321, 0.551], ["Ta", 0.4157, 0.9541, 0.2235], ["O", 0.2436, 0.9126, 0.6871], ["O", 0.2551, 0.506, 0.408], ["O", 0.6616, 0.738, 0.4685], ["O", 0.0294, 0.5436, 0.5801], ["O", 0.6236, 0.4479, 0.068], ["Ta", 0.5673, 0.8131, 0.9774], ["O", 0.3221, 0.3158, 0.7713], ["Ta", 0.8557, 0.226, 0.9246], ["Ta", 0.9217, 0.824, 0.7296], ["O", 0.4794, 0.6193, 0.4302], ["O", 0.498, 0.1413, 0.7576], ["O", 0.0952, 0.0283, 0.0747], ["O", 0.1277, 0.025, 0.4492], ["O", 0.3396, 0.0628, 0.3342], ["O", 0.3598, 0.5485, 0.9668], ["O", 0.2199, 0.4575, 0.1782], ["O", 0.1998, 0.3659, 0.9734], ["O", 0.8598, 0.6126, 0.4359], ["Ta", 0.8401, 0.7765, 0.0389], ["O", 0.5738, 0.3564, 0.7215], ["Ta", 0.167, 0.3813, 0.3128], ["Sr", 0.9778, 0.2392, 0.6042], ["O", 0.8384, 0.3827, 0.9988], ["Ta", 0.5026, 0.8027, 0.4771], ["O", 0.0178, 0.9369, 0.8011], ["Ta", 0.4093, 0.4719, 0.4236], ["O", 0.0194, 0.2234, 0.9203], ["O", 0.7036, 0.5369, 0.6012], ["O", 0.728, 0.5176, 0.8292], ["Ta", 0.0294, 0.6299, 0.4373], ["O", 0.7263, 0.8708, 0.1027], ["O", 0.0466, 0.5019, 0.3382], ["O", 0.2548, 0.9058, 0.1866], ["O", 0.1855, 0.6905, 0.0873], ["O", 0.3096, 0.2968, 0.3602], ["O", 0.7776, 0.8641, 0.6621], ["O", 0.1117, 0.2632, 0.4371], ["O", 0.6081, 0.9571, 0.8997], ["O", 0.5128, 0.8631, 0.321], ["Ta", 0.2424, 0.1481, 0.435], ["O", 0.4569, 0.8432, 0.0902], ["O", 0.6696, 0.2772, 0.2723], ["Ta", 0.7437, 0.9832, 0.5461], ["O", 0.1732, 0.7, 0.495], ["O", 0.0928, 0.2602, 0.209], ["O", 0.5766, 0.9301, 0.5442], ["O", 0.6744, 0.6811, 0.0036], ["O", 0.1185, 0.14, 0.7237], ["O", 0.9073, 0.0423, 0.5513], ["O", 0.3405, 0.8541, 0.4706]]}, "structure_after_r2scan": {"lattice_angstrom": [[11.786, -0.151, -0.012], [-0.151, 11.086, 0.192], [-0.012, 0.192, 11.796]], "sites_fractional": [["Sr", 0.7018, 0.053, 0.2135], ["O", 0.109, 0.5573, 0.904], ["O", 0.8669, 0.6076, 0.0466], ["O", 0.1783, 0.8748, 0.9303], ["Ta", 0.0977, 0.5527, 0.7433], ["Ta", 0.7409, 0.5165, 0.9952], ["Ta", 0.1406, 0.8491, 0.08], ["Ta", 0.9897, 0.9273, 0.4377], ["O", 0.3144, 0.1747, 0.5658], ["O", 0.4961, 0.7534, 0.8749], ["O", 0.0055, 0.8316, 0.5817], ["Ta", 0.9948, 0.1209, 0.1607], ["O", 0.6797, 0.26, 0.8436], ["O", 0.8693, 0.3383, 0.772], ["O", 0.9534, 0.0345, 0.2914], ["Ta", 0.1649, 0.9963, 0.8024], ["Ta", 0.2863, 0.7789, 0.6082], ["O", 0.8475, 0.8111, 0.8792], ["Ta", 0.7218, 0.397, 0.7189], ["O", 0.9742, 0.8283, 0.0964], ["O", 0.2417, 0.1091, 0.8995], ["O", 0.4721, 0.4472, 0.2873], ["O", 0.5242, 0.2222, 0.5124], ["O", 0.1093, 0.3834, 0.7454], ["O", 0.236, 0.6371, 0.7181], ["Ta", 0.2153, 0.529, 0.0271], ["O", 0.8094, 0.0859, 0.864], ["O", 0.0419, 0.7858, 0.365], ["Ta", 0.6493, 0.0969, 0.8048], ["Ta", 0.6662, 0.2488, 0.4608], ["Sr", 0.4462, 0.5688, 0.7877], ["O", 0.9664, 0.6536, 0.752], ["O", 0.7241, 0.5673, 0.2861], ["O", 0.3909, 0.4222, 0.5494], ["Ta", 0.7418, 0.5833, 0.4549], ["Ta", 0.6247, 0.4357, 0.2576], ["O", 0.4346, 0.7163, 0.6201], ["Ta", 0.4322, 0.2684, 0.6529], ["O", 0.6529, 0.4285, 0.4357], ["O", 0.7044, 0.0617, 0.6651], ["Ta", 0.187, 0.2637, 0.8486], ["O", 0.8604, 0.1504, 0.0803], ["O", 0.5028, 0.0778, 0.1616], ["O", 0.8259, 0.8781, 0.4188], ["O", 0.7138, 0.0936, 0.4227], ["O", 0.7605, 0.2878, 0.5836], ["Ta", 0.4098, 0.9624, 0.2197], ["O", 0.2511, 0.9108, 0.7019], ["O", 0.2071, 0.5234, 0.3971], ["O", 0.6371, 0.6975, 0.4707], ["O", 0.0525, 0.5387, 0.5799], ["O", 0.6299, 0.4501, 0.0974], ["Ta", 0.5695, 0.8242, 0.9879], ["O", 0.3278, 0.3138, 0.7654], ["Ta", 0.8671, 0.234, 0.914], ["Ta", 0.9243, 0.8129, 0.7236], ["O", 0.4213, 0.6416, 0.4089], ["O", 0.5011, 0.1462, 0.7399], ["O", 0.0927, 0.0297, 0.0857], ["O", 0.1295, 0.025, 0.4502], ["O", 0.3302, 0.0707, 0.3254], ["O", 0.3538, 0.559, 0.9739], ["O", 0.2118, 0.456, 0.1781], ["O", 0.2092, 0.3588, 0.9711], ["O", 0.8922, 0.6335, 0.4519], ["Ta", 0.8355, 0.7793, 0.0308], ["O", 0.5588, 0.3816, 0.6922], ["Ta", 0.1321, 0.3819, 0.3035], ["Sr", 0.9833, 0.2424, 0.6072], ["O", 0.8241, 0.3745, 0.9976], ["Ta", 0.4961, 0.7957, 0.4698], ["O", 0.013, 0.9402, 0.786], ["Ta", 0.3641, 0.4843, 0.407], ["O", 0.0225, 0.2233, 0.9122], ["O", 0.7532, 0.5235, 0.6116], ["O", 0.7008, 0.5119, 0.8395], ["Ta", 0.0581, 0.6227, 0.4381], ["O", 0.7255, 0.8833, 0.085], ["O", 0.0166, 0.4926, 0.333], ["O", 0.259, 0.9035, 0.1728], ["O", 0.1701, 0.684, 0.0904], ["O", 0.2879, 0.3164, 0.3538], ["O", 0.7857, 0.8335, 0.6521], ["O", 0.1027, 0.2588, 0.4281], ["O", 0.5952, 0.9786, 0.9102], ["O", 0.5054, 0.8778, 0.3223], ["Ta", 0.2423, 0.1536, 0.4286], ["O", 0.4649, 0.846, 0.1003], ["O", 0.6744, 0.2762, 0.2876], ["Ta", 0.7535, 0.9612, 0.5363], ["O", 0.1886, 0.7119, 0.5069], ["O", 0.061, 0.2685, 0.2011], ["O", 0.5944, 0.9106, 0.5324], ["O", 0.6732, 0.6838, 0.007], ["O", 0.1276, 0.143, 0.7238], ["O", 0.9074, 0.0399, 0.5442], ["O", 0.3558, 0.8785, 0.4922]]}, "run_times": ["r²SCAN and HSE06 on the channel's crystal in our DFT code (8 atoms): 8 s on 16 vCPUs (Intel Xeon).", "melt, quench and vibrations of the glass with PET-MAD, 6 runs (97 atoms): 2,061 to 2,220 s each on 4 vCPUs (AMD EPYC).", "r²SCAN relaxation of the glass in our DFT code, 6 runs (97 atoms): 237 to 556 s each on 16 vCPUs (AMD EPYC, Intel Xeon).", "levels of the glass in our DFT code, once with HSE06 and twice with dielectric-dependent PBE0, 6 runs (97 atoms): 220 to 418 s each on 16 vCPUs (AMD EPYC, Intel Xeon).", "melt and quench of the insulator on the channel with PET-MAD, 10 runs (277 atoms): 1,238 to 3,341 s each on 16 vCPUs (AMD EPYC).", "r²SCAN relaxation of the stack in our DFT code, 10 runs (373 atoms): 263 to 533 s each on 16 vCPUs (AMD EPYC, Intel Xeon)."]}